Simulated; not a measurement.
{"formula": "La3Pt8Sn3", "space_group": "C2/m", "property": "relaxed structure and formation energy", "method": {"name": "r²SCAN", "program": "our DFT code", "known_error": "On alloys and other crystals with few anions or none in our tests, it missed measured formation enthalpies by 0.05 eV per atom and volumes by 1.5% on average. Its competing phases and elements may have used any of our builds. Put on one zero, their energies agreed within 0.13 meV per atom in nine of ten, but about one magnetic run in fifty ended in another state."}, "notes": ["A learned potential took the relaxation's first steps, and DFT finished it. No distortion of lower symmetry was looked for, except any that an order of spins or orbitals brings, so the crystal may be unstable against one.", "The values with spin–orbit coupling rest on a further run, with no atom moved. All the others leave it out. In our tests on six compounds, our DFT code and VASP differed by 0.01 eV per atom on average in the coupling's effect on the formation energy.", "The hull is built from a list of measured and predicted phases of these elements, in the same method. Most of those were relaxed by a learned potential and then loosely by DFT, which in a few left the potential's cell as it was.", "In our tests the cohesive energies of 22 transition metals missed by 0.4 eV per atom on average, and a compound carries its elements' errors in proportion.", "The states at the Fermi level are averaged over about 0.1 eV.", "A label such as La1 counts that element's sites, in the structure's order.", "The formation energy is relative to double hcp La, fcc Pt and grey Sn.", "Our list of phases has no other structure of this formula, so none was compared.", "r²SCAN puts grey tin, the reference for Sn, about 0.1 eV per atom too far below white tin, the metal (against the real difference in Mehl et al., arXiv:2010.07168). So a metal's formation energy can be about 0.1 eV too high for each Sn atom, as our fit to measured intermetallics also finds, with a wide scatter. That changes its energy above the hull only where elemental Sn is a competing phase."], "structure": {"cell": {"a": 16.657, "b": 4.428, "c": 9.49, "beta": 121.93}, "sites": [["La", "2a", 0, 0, 0], ["La", "4i", 0.2968, 0, 0.3534], ["Pt", "4i", 0.1103, 0, 0.371], ["Pt", "4i", 0.129, 0, 0.8278], ["Pt", "4i", 0.3553, 0, 0.7512], ["Pt", "4i", 0.4971, 0, 0.3071], ["Sn", "2c", 0, 0, 0.5], ["Sn", "4i", 0.3218, 0, 0.9907]], "relaxed_in": "r²SCAN", "before_relaxation": {"source": "a guess, made by putting other elements into another crystal's structure, and relaxing or resizing it with learned potentials", "space_group": "C2/m", "cell": {"a": 16.545, "b": 4.429, "c": 9.472, "beta": 121.86}, "sites": [["La", "2a", 0, 0, 0], ["La", "4i", 0.2972, 0, 0.3566], ["Pt", "4i", 0.1108, 0, 0.3722], ["Pt", "4i", 0.1284, 0, 0.8304], ["Pt", "4i", 0.3552, 0, 0.7534], ["Pt", "4i", 0.4943, 0, 0.309], ["Sn", "2c", 0, 0, 0.5], ["Sn", "4i", 0.3204, 0, 0.99]]}}, "values": {"formation_energy_eV_per_atom": -1.008, "energy_above_hull_meV_per_atom": 0, "cohesive_energy_eV_per_atom": 5.8, "band_gap_eV": 0.0, "states_at_fermi_level_per_eV_per_atom": 0.4, "unenhanced_sommerfeld_coefficient_mJ_per_K2_per_mol_of_atoms": 0.94, "density_g_per_cm3": 13.05, "volume_Å3_per_atom": 21.21, "magnetic_order": "none", "formation_energy_with_spin_orbit_eV_per_atom": -0.972, "band_gap_with_spin_orbit_eV": 0.0, "states_at_fermi_level_with_spin_orbit_per_eV_per_atom": 0.41, "dimensions_of_bonding": 3, "is_polar": false, "nearest_neighbours_Å": {"Pt–Sn": 2.61, "Pt–Pt": 2.7, "La–Pt": 2.99}, "neighbours": {"La1": "12 Pt at 2.99 to 3.68 Å and 4 Sn at 3.67 Å", "La2": "10 Pt at 3.10 to 3.59 Å and 5 Sn (2 at 3.56, 2 at 3.65 and 1 at 3.68 Å)", "Pt1": "1 Sn at 2.69 Å, 4 Pt (2 at 2.70 and 2 at 2.76 Å) and 4 La (1 at 2.99, 2 at 3.14 and 1 at 3.20 Å)", "Pt2": "4 Sn (2 at 2.65, 1 at 2.69 and 1 at 2.73 Å), 2 Pt at 2.85 Å and 3 La (1 at 3.32 and 2 at 3.41 Å) [1 more Pt at 3.39 Å]", "Pt3": "1 Sn at 2.61 Å, 3 Pt (2 at 2.70 and 1 at 2.79 Å) and 5 La (2 at 3.10, 2 at 3.20 and 1 at 3.36 Å)", "Pt4": "5 Pt (2 at 2.76, 1 at 2.79 and 2 at 2.85 Å), 3 Sn (2 at 2.86 and 1 at 2.88 Å) and 4 La (1 at 3.24, 1 at 3.59 and 2 at 3.68 Å) [1 more Pt at 3.61 Å]", "Sn1": "8 Pt (4 at 2.69 and 4 at 2.86 Å)", "Sn2": "5 Pt at 2.61 to 2.88 Å, 2 Sn at 3.33 Å and 5 La (2 at 3.56, 2 at 3.67 and 1 at 3.68 Å)"}, "lowest_mixture_of_other_formulas": [{"formula": "La7Pt16", "space_group": "I-42m", "share_of_atoms": 0.513, "formation_energy_eV_per_atom": -1.148, "structure_is_by_analogy": true}, {"formula": "LaPt2Sn2", "space_group": "P2_1/c", "share_of_atoms": 0.29, "formation_energy_eV_per_atom": -0.991, "structure_is_by_analogy": true}, {"formula": "PtSn", "space_group": "P6_3/mmc", "share_of_atoms": 0.196, "formation_energy_eV_per_atom": -0.607, "structure_is_from": "the Materials Project"}], "energy_above_that_mixture_meV_per_atom": -12}, "notes_on_the_results": {"notes": ["The relaxed crystal is itself among the listed phases, one built by analogy with a form of Ac₃Pt₈Sn₃.", "No lower state came from starting with parallel spins."]}, "run_times": {"relaxation_and_ground_state": ["The learned potential PET-MAD, first guess at the structure, which DFT may not use (14 atoms): 11 s on 4 vCPUs (AMD EPYC).", "Our DFT code, r²SCAN single point, 2 runs (14 atoms): 19 s (120 k-points, light settings) and 22 s (40 k-points, spin-polarised) on 4 vCPUs (AMD EPYC).", "Our DFT code, r²SCAN single point, 3 runs (14 atoms): from 9 s (120 k-points, spin-polarised, light settings) to 17 s (324 k-points) on 16 vCPUs (AMD EPYC), summing to 41 s.", "Our DFT code, r²SCAN relaxation (14 atoms, 135 k-points, 7 steps): 23 s on 16 vCPUs (AMD EPYC).", "Our DFT code, r²SCAN single point with band energies (14 atoms, 144 k-points, bands at 225 k-points): 20 s on 16 vCPUs (AMD EPYC).", "Our DFT code, r²SCAN single point with density of states (14 atoms, 81 k-points, 648-point k-mesh for the density of states): 22 s on 16 vCPUs (AMD EPYC).", "Our DFT code, r²SCAN+SOC single point with density of states (14 atoms, 81 k-points, 648-point k-mesh for the density of states): 85 s on 16 vCPUs (AMD EPYC).", "Together these used 54 vCPU-minutes."]}}